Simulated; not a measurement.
{"formula": "Nb6Mo3Rh", "space_group": "P2_1/m", "property": "electric field gradients and quadrupole couplings", "method": {"name": "r²SCAN", "program": "dft", "known_error": "In our tests on 74 crystals, 83 quadrupole couplings of various elements lay typically 10% from the measured ones, and within 25% four times in five, though small ones can be far off."}, "notes": ["The gradients are for atoms at rest. Vzz is the tensor's principal value of largest size. A coupling is the size of eQVzz/h, for the isotope's tabulated quadrupole moment Q (Stone, IAEA, INDC(NDS)-0833, 2021). A site's number counts its element's sites in the structure's order."], "caution": "Some of these results are doubtful; see the notes after them.", "values": {"sites": {"Nb1": {"Vzz_1e21_V_per_m2": 1.14, "asymmetry": 0.84, "Vzz_axis": "at 56° to its shortest bond (to Mo)", "isotope": "93Nb", "quadrupole_coupling_size_MHz": 8.8, "highest_NQR_line_MHz": 1.38}, "Nb2": {"Vzz_1e21_V_per_m2": 2.98, "asymmetry": 0.08, "Vzz_axis": "along its bonds to Mo and Nb", "isotope": "93Nb", "quadrupole_coupling_size_MHz": 23.1, "highest_NQR_line_MHz": 3.84}, "Nb3": {"Vzz_1e21_V_per_m2": -4.78, "asymmetry": 0.07, "Vzz_axis": "at 56° to its shortest bond (to Nb)", "isotope": "93Nb", "quadrupole_coupling_size_MHz": 36.9, "highest_NQR_line_MHz": 6.16}, "Nb4": {"Vzz_1e21_V_per_m2": -1.84, "asymmetry": 0.28, "Vzz_axis": "at 12° to its shortest bond (to Mo)", "isotope": "93Nb", "quadrupole_coupling_size_MHz": 14.2, "highest_NQR_line_MHz": 2.36}, "Nb5": {"Vzz_1e21_V_per_m2": 2.58, "asymmetry": 0.25, "Vzz_axis": "along its bonds to Mo and Nb", "isotope": "93Nb", "quadrupole_coupling_size_MHz": 20.0, "highest_NQR_line_MHz": 3.31}, "Nb6": {"Vzz_1e21_V_per_m2": -1.61, "asymmetry": 0.51, "Vzz_axis": "along c", "isotope": "93Nb", "quadrupole_coupling_size_MHz": 12.4, "highest_NQR_line_MHz": 2.03}, "Mo1": {"Vzz_1e21_V_per_m2": 4.42, "asymmetry": 0.4, "isotope": "95Mo", "quadrupole_coupling_size_MHz": 2.35, "highest_NQR_line_MHz": 0.684}, "Mo2": {"Vzz_1e21_V_per_m2": -0.75, "asymmetry": 0.14, "isotope": "95Mo", "quadrupole_coupling_size_MHz": 0.402, "highest_NQR_line_MHz": 0.12}, "Mo3": {"Vzz_1e21_V_per_m2": 3.38, "asymmetry": 0.3, "isotope": "95Mo", "quadrupole_coupling_size_MHz": 1.8, "highest_NQR_line_MHz": 0.53}, "Rh": {"Vzz_1e21_V_per_m2": -1.97, "asymmetry": 0.63}}}, "structure": {"cell": {"a": 7.893, "b": 4.57, "c": 9.663, "beta": 105.82}, "sites": [["Nb", "2e", 0.0457, 0.25, 0.3981], ["Nb", "2e", 0.2489, 0.25, 0.9966], ["Nb", "2e", 0.3511, 0.25, 0.2951], ["Nb", "2e", 0.4458, 0.25, 0.5995], ["Nb", "2e", 0.6537, 0.25, 0.1991], ["Nb", "2e", 0.857, 0.25, 0.8037], ["Mo", "2e", 0.1537, 0.25, 0.7023], ["Mo", "2e", 0.7481, 0.25, 0.5013], ["Mo", "2e", 0.9475, 0.25, 0.0994], ["Rh", "2e", 0.5503, 0.25, 0.9011]], "relaxed_in": "r²SCAN", "starting_structure": "a calculated one from the Alexandria database"}, "ground_state": {"method": "r²SCAN", "program": "dft", "energy_above_hull_meV_per_atom": 21, "magnetic_order": "none"}, "notes_on_the_results": {"notes": ["At Nb1, a coarser mesh of k-points changes the gradient by 7%.", "By Löwdin's projections, Nb2's d orbitals hold 4.21 electrons, and dxy + dx²−y² − (dxz + dyz)/2 − dz² is −0.12, with z along the axis of Vzz; Nb3's d orbitals hold 4.44 electrons, and dxy + dx²−y² − (dxz + dyz)/2 − dz² is +0.02, with z along the axis of Vzz; Nb5's d orbitals hold 4.20 electrons, and dxy + dx²−y² − (dxz + dyz)/2 − dz² is −0.11, with z along the axis of Vzz. These counts move charge from anions to cations, so they compare only between sites with like neighbours, and to about 0.03 electron. A positive imbalance makes Vzz more positive, but uneven p orbitals, which aren't counted, often outweigh it.", "At Mo1, Mo2, Mo3 and Rh, a coarser mesh of k-points may change the gradient by up to a quarter, or by 0.04 × 10²¹ V/m² where it is small.", "Where the asymmetry is near 1, Vzz's sign and axis say little."]}, "run_times": {"this_property": ["r²SCAN single point with electric field gradients, 2 runs (20 atoms): 19 s (270 k-points) and 53 s (540 k-points) on 16 vCPUs.", "r²SCAN single point (20 atoms, 270 k-points): 27 s on 16 vCPUs (AMD EPYC).", "Together these used 26 vCPU-minutes."]}}